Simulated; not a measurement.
{"formula": "Zr2SbS", "space_group": "R3m", "property": "electric field gradients and quadrupole couplings", "method": {"name": "r²SCAN", "program": "dft", "known_error": "In our tests on 74 crystals, 83 quadrupole couplings of various elements lay typically 10% from the measured ones, and within 25% four times in five, though small ones can be far off."}, "notes": ["The gradients are for atoms at rest. Vzz is the tensor's principal value of largest size. A coupling is the size of eQVzz/h, for the isotope's tabulated quadrupole moment Q (Stone, IAEA, INDC(NDS)-0833, 2021). A site's number counts its element's sites in the structure's order.", "Spin–orbit coupling is left out, which can move the gradients at and beside Sb. In our tests it moved some heavy elements' by next to nothing, and Bi's in Bi₂Se₃ by over half."], "caution": "Some of these results are doubtful; see the notes after them.", "values": {"sites": {"Zr1": {"Vzz_1e21_V_per_m2": -1.2, "asymmetry": 0.0, "isotope": "91Zr", "quadrupole_coupling_size_MHz": 5.12, "highest_NQR_line_MHz": 1.54}, "Zr2": {"Vzz_1e21_V_per_m2": -0.12, "asymmetry": 0.0, "isotope": "91Zr", "quadrupole_coupling_size_MHz": 0.508, "highest_NQR_line_MHz": 0.152}, "Sb": {"Vzz_1e21_V_per_m2": -4.46, "asymmetry": 0.0, "Vzz_axis": "along c", "isotope": "121Sb", "quadrupole_coupling_size_MHz": 58.5, "highest_NQR_line_MHz": 17.6}, "S": {"Vzz_1e21_V_per_m2": -1.39, "asymmetry": 0.0, "isotope": "33S", "quadrupole_coupling_size_MHz": 2.33, "highest_NQR_line_MHz": 1.16}}}, "structure": {"cell": {"a": 3.785, "c": 20.217}, "sites": [["Zr", "3a", 0, 0, 0], ["Zr", "3a", 0, 0, 0.1982], ["Sb", "3a", 0, 0, 0.4313], ["S", "3a", 0, 0, 0.5999]], "relaxed_in": "r²SCAN", "starting_structure": "a calculated one from the Alexandria database"}, "ground_state": {"method": "r²SCAN", "program": "dft", "energy_above_hull_meV_per_atom": 114, "magnetic_order": "none"}, "notes_on_the_results": {"notes": ["By Löwdin's projections, Sb's p orbital along the axis of Vzz holds 1.29 electrons, and the two across it 1.22 each on average. These counts move charge from anions to cations, so they compare only between sites with like neighbours, and to about 0.03 electron. In our tests an imbalance of under 0.2 electron followed the gradient poorly.", "At Zr1, Zr2 and S, a coarser mesh of k-points may change the gradient by up to a quarter, or by 0.04 × 10²¹ V/m² where it is small."]}, "run_times": {"this_property": ["r²SCAN single point with electric field gradients, 2 runs (4 atoms): 10 s (5,324 k-points) and 38 s (13,500 k-points) on 16 vCPUs (Intel Xeon).", "r²SCAN single point (4 atoms, 2,916 k-points): 20 s on 4 vCPUs (AMD EPYC).", "Together these used 14 vCPU-minutes."]}}